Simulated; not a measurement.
{"formula": "Fe7Pd6", "space_group": "Pbam", "property": "electric field gradients and quadrupole couplings", "method": {"name": "r²SCAN", "program": "our DFT code", "known_error": "In our tests on 74 crystals, none a known magnet or with a U, 83 quadrupole couplings lay typically 10% from the measured ones, but small ones can be far off, and in four salts with nearly degenerate d orbitals Fe's Mössbauer splittings were mostly 1.6 to 3 times too large."}, "notes": ["The gradients are for atoms at rest. Vzz is the tensor's principal value of largest size. A coupling is the size of eQVzz/h, for the isotope's tabulated quadrupole moment Q (Stone, IAEA, INDC(NDS)-0833, 2021). A site's number counts its element's sites in the structure's order.", "The gradients are those of the magnetic state, whose order, uneven filling of the orbitals or slight distortion can give a site a gradient or an asymmetry that the structure's symmetry forbids. Where it makes a site's atoms differ, the largest is given. An NQR line leaves out the hyperfine field of that order, which would split it.", "The remaining notes are on the crystal's structure and ground state.", "r²SCAN puts the magnetic metals Cr, Fe and Co too low in energy beside many of their compounds, so one that has been made can seem unstable, most of all where that element is among its competing phases.", "r²SCAN can give a metal moments that are too large, or that the real one lacks, and can choose the wrong order."], "caution": "Some of these results are doubtful; see the notes after them.", "values": {"sites": {"Fe1": {"Vzz_1e21_V_per_m2": -8.31, "asymmetry": 0.03}, "Fe2": {"Vzz_1e21_V_per_m2": -7.3, "asymmetry": 0.5}, "Fe3": {"Vzz_1e21_V_per_m2": 2.5, "asymmetry": 0.95}, "Pd1": {"Vzz_1e21_V_per_m2": -1.47, "asymmetry": 0.7, "Vzz_axis": "along c", "isotope": "105Pd", "quadrupole_coupling_size_MHz": 23.5, "highest_NQR_line_MHz": 6.52}, "Pd2": {"Vzz_1e21_V_per_m2": -1.87, "asymmetry": 0.44, "Vzz_axis": "at 13° to its shortest bond (to Pd)", "isotope": "105Pd", "quadrupole_coupling_size_MHz": 29.8, "highest_NQR_line_MHz": 8.64}, "Pd3": {"Vzz_1e21_V_per_m2": -1.76, "asymmetry": 0.08, "Vzz_axis": "towards a neighbouring Pd", "isotope": "105Pd", "quadrupole_coupling_size_MHz": 28.1, "highest_NQR_line_MHz": 8.42}}}, "structure": {"cell": {"a": 7.924, "b": 9.066, "c": 4.894}, "sites": [["Fe", "2a", 0, 0, 0], ["Fe", "4g", 0.0856, 0.2591, 0], ["Fe", "8i", 0.1629, 0.8152, 0.255], ["Pd", "4g", 0.1682, 0.5458, 0], ["Pd", "4h", 0.0467, 0.3675, 0.5], ["Pd", "4h", 0.1514, 0.0825, 0.5]], "relaxed_in": "r²SCAN", "starting_structure": "a calculated one from the Open Quantum Materials Database"}, "ground_state": {"method": "r²SCAN", "program": "our DFT code", "energy_above_hull_meV_per_atom": 63, "magnetic_order": "ferromagnetic"}, "notes_on_the_results": {"notes": ["At Pd1, a coarser mesh of k-points changes the gradient by 11%.", "At Pd2, a coarser mesh of k-points changes the gradient by 6%.", "By Löwdin's projections, Pd1's d orbitals hold 9.36 electrons, and dxy + dx²−y² − (dxz + dyz)/2 − dz² is −0.08, with z along the axis of Vzz; Pd2's d orbitals hold 9.34 electrons, and dxy + dx²−y² − (dxz + dyz)/2 − dz² is +0.04, with z along the axis of Vzz; Pd3's d orbitals hold 9.36 electrons, and dxy + dx²−y² − (dxz + dyz)/2 − dz² is 0.00, with z along the axis of Vzz. These counts move charge from anions to cations, so they compare only between sites with like neighbours, and to about 0.03 electron. A positive imbalance makes Vzz more positive, but uneven p orbitals, which aren't counted, often outweigh it.", "The gradient at Pd1, Pd2 and Pd3 is what is left of large parts that cancel. In our repeats of gradients over 0.3 × 10²¹ V/m² that passed our other checks, our DFT code's and VASP's sizes differed by over a quarter at 3 of 36 sites of Pd and 12 of 55 of Pt.", "At Fe1, Fe2 and Fe3, a coarser mesh of k-points may change the gradient by up to a quarter, or by 0.04 × 10²¹ V/m² where it is small.", "Where the asymmetry is near 1, Vzz's sign and axis say little."]}, "run_times": {"this_property": ["Our DFT code, r²SCAN single point with electric field gradients, 2 runs (26 atoms, spin-polarised): 1.8 min (144 k-points) and 3.1 min (320 k-points) on 16 vCPUs (AMD EPYC).", "Our DFT code, r²SCAN single point (26 atoms, 240 k-points, spin-polarised): 2.2 min on 16 vCPUs (AMD EPYC).", "Together these used 1.9 vCPU-hours."]}}